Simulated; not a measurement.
{"title": "On bare monoclinic ZrO₂(-111), WCl₆ converts the oxide: one Zr atom leaves with Cl ligands, and the rest of the reagent stays", "sort": "conversion", "process": "A model of a step in thermal atomic layer etching. Materials and reagents are varied systematically, so this pair needn't be a known or workable etch.", "surface": "bare monoclinic ZrO₂(-111). The reacting atom is one of the top Zr atoms, chosen for its low coordination. It starts with 6 O as neighbours.", "notation": "Each energy is that of its equation's right side less the left, so it's negative where energy is released. What isn't in square brackets is a gas.", "series": [{"series": "On oxides, WCl₆ converts the oxide: a metal atom leaves with Cl ligands, and the rest of the reagent stays", "what_changes": "the surface", "here": "bare monoclinic ZrO₂(-111)"}, {"series": "On bare monoclinic ZrO₂(-111), a reagent converts the oxide: one Zr atom leaves with Cl ligands, and the rest of the reagent stays", "what_changes": "the reagent", "here": "WCl₆"}], "method": {"slab": "The slab was cut from the bulk crystal, with 3 trilayers, of which the lowest is held. Its back is bare and relaxed. For this record DFT relaxed all but the 36 held atoms of the slab's 108 (Zr₃₆O₇₂), in a periodic cell of 11.97 by 12.18 Å at 114° (1.33 nm²) that is 27.5 Å high.", "dft": "Plane-wave PAW DFT in our DFT code, with a cutoff of 570 eV (around which the plane waves fade out), the Γ point alone, Gaussian smearing of 0.02 eV and a dipole correction. Each gas is one molecule in a box, at the same cutoff. Structures were converged on r²SCAN+rVV10's own forces, to 0.03 eV/Å unless a doubt says otherwise, by our optimiser, in which a learned potential only chooses the next point. Each energy is then a single point with a search for lower electronic states, magnetic ones included. The values in HSE06-D3(BJ), rev-vdW-DF2, RPBE and ωB97M-V are such single points on r²SCAN+rVV10's structures, and not those methods' own minima or saddles. RPBE has no dispersion term, so can put a state that dispersion binds, as it does a large adsorbed molecule, far too high.", "search": "Each changed surface was searched with the potential PET-MAD-S 1.6, learned from r²SCAN without spin, with D3(BJ) added, in 480 relaxations from random starts, short hot dynamics, ligands placed anew and hops of anions. Only forms in which every ligand is whole and bonded to some metal atom or the new centre, and no other metal atom has moved by over 1.6 Å, were counted. Those counts include a deeper search, from new starts and with more moves of anions, for the surface with 1 W in place of its Zr atom, and 2 Cl adsorbed. Molecules' shapes and spins were searched with the learned potential OrbMol-v2. DFT relaxed the lowest one or few of each, and its own lowest is given. A lower form may exist."}, "known_errors": ["This sort of step hasn't been checked against measurements on surfaces.", "A search with twice the effort and another seed led DFT to a form of one of the changed surfaces over 0.1 eV lower in 11 of 46 repeated cases (by up to 1.33 eV). Those repeats were made without any deeper search. On halides, slabs with 1.5 to 2.1 times the atoms changed 12 cases' energies by 0.076 eV on average (2.1% of their mean size), and by at most 0.22. VASP, on the same structures and where it found the same total moments, changed 26 cases' energies by 0.035 eV on average (1.3% of their mean size), and by at most 0.18. A finer k-mesh changed 24 cases' energies by 0.007 eV on average (0.2% of their mean size), and by at most 0.08.", "With two or more ligands on the atom, one search alone can miss a far lower form. ", "Molecules and crystals passed our check of the changes between like cases, against measured or tabulated enthalpies, which include the vibrations that these energies lack. r²SCAN+rVV10's mean errors, with their shares of the enthalpies' mean size, were 0.17 eV (5%) for 19 sublimations of halides, 0.10 eV (9%) for 13 gaseous dimers and adducts, 0.31 eV (33%) for 9 gas reactions that each exchange two to four F for Cl (half of it from InF₃ alone) and 0.33 eV (35%) for 4 reactions that form gaseous acetylacetonates. In the first two groups its values mostly lie above the enthalpies. On r²SCAN+rVV10's structures the four shares were 4, 8, 50 and 52% in HSE06-D3(BJ); 11, 10, 39 and 46% in rev-vdW-DF2; 43, 42, 41 and 53% in RPBE; 4, 5, 35 and 24% in ωB97M-V.", "Energies are electronic ones, extrapolated to no smearing, with no zero-point, thermal or entropy terms and no spin–orbit coupling. They hold for this slab and coverage, and the slab's size wasn't varied for this case.", "These are differences between minima. No barrier was calculated, nor any decomposition of the ligands, and each gas is the one written molecule, though some would condense or form larger ones.", "A conversion counts from the free reagent and the bare surface, so it includes the binding of all that stays. The merely adsorbed reagent may lie far lower, so a negative value doesn't show that the oxide is etched."], "values": [{"quantity": "energy of the conversion", "definition": "[the starting surface] + WCl₆ → [the surface with 1 W in place of its Zr atom, and 2 Cl adsorbed] + ZrCl₄", "eV": {"r²SCAN+rVV10": -2.31, "HSE06-D3(BJ)": -2.31, "rev-vdW-DF2": -1.89, "RPBE": -1.46, "ωB97M-V": -2.69}, "agreement": "The 4 methods with dispersion agree on the sign, and span 0.80 eV, or 35% of r²SCAN+rVV10's value. RPBE, without dispersion, has the same sign as r²SCAN+rVV10."}], "states": {"about": "All of these are r²SCAN+rVV10's, unless a key names another method. An atom's number is its place in the cell, and a bonded neighbour is any atom within about 1.3 times the sum of the covalent radii. A slab's gap and edges are those of the whole thin slab at its k-points, surface states and underside included, so they aren't the material's own. Where a molecule has no bound empty level, its LUMO is a state of its box. The dipole is the whole cell's, and is positive where its positive end is on top. Numbers differ from state to state. Positions are those of the reacting atom, its ligands and their bonded neighbours, or of the atoms around a vacancy, with the vacuum along +z.", "each": [{"state": "the starting surface", "formula": "Zr₃₆O₇₂", "bonded_neighbours_Å": {"Zr99": "O106 1.98, O75 2.00, O96 2.13, O78 2.26, O105 2.27, O102 2.28"}, "bonds_that_tie_it_to_the_surface_Å": {"Zr99": [1.98, 2.0, 2.13, 2.26, 2.27, 2.28]}, "bader_charges_e": {"Zr99": 2.65}, "gap_eV": {"r²SCAN+rVV10": 4.17, "HSE06-D3(BJ)": 5.26}, "band_edges_from_the_vacuum_eV": {"r²SCAN+rVV10": {"highest_filled": -6.88, "lowest_empty": -2.71}, "HSE06-D3(BJ)": {"highest_filled": -7.57, "lowest_empty": -2.31}}, "dipole_e_Å": 0.0, "positions_Å": "O75 -0.26 2.79 12.31; O78 -3.07 3.64 12.66; O96 0.11 5.24 13.88; Zr99 -1.19 3.55 13.91; O102 -2.42 1.66 14.27; O105 -2.34 5.45 14.36; O106 0.34 2.67 14.81"}, {"state": "WCl₆", "formula": "WCl₆", "bonded_neighbours_Å": {"W1": "Cl2 2.29, Cl6 2.29, Cl4 2.29, Cl7 2.29, Cl5 2.29, Cl3 2.29"}, "bader_charges_e": {"W1": 2.55, "Cl7": -0.42}}, {"state": "the surface with 1 W in place of its Zr atom, and 2 Cl adsorbed", "formula": "WZr₃₅O₇₂Cl₂", "other_starts_relaxed_by_dft_lie_higher_by_eV": [0.03, 0.03, 0.06], "bonded_neighbours_Å": {"W108": "O105 1.81, O75 1.81, O101 1.96, O104 2.00, O96 2.04, O78 2.14"}, "bonds_that_tie_it_to_the_surface_Å": {"W108": [1.81, 1.81, 1.96, 2.0, 2.04, 2.14]}, "ligands'_bonds_to_metal_atoms_Å": ["Cl: Cl109–Zr88 2.53", "Cl: Cl110–Zr82 3.12, Cl110–Zr90 2.56"], "bader_charges_e": {"W108": 3.09, "Cl109": -0.71, "Cl110": -0.71, "sum over the ligands": -1.42}, "gap_eV": {"r²SCAN+rVV10": 3.14, "HSE06-D3(BJ)": 4.12}, "band_edges_from_the_vacuum_eV": {"r²SCAN+rVV10": {"highest_filled": -7.46, "lowest_empty": -4.32}, "HSE06-D3(BJ)": {"highest_filled": -8.11, "lowest_empty": -3.99}}, "dipole_e_Å": -0.48, "positions_Å": "O75 -0.35 3.05 12.29; O78 -2.92 3.71 12.56; Zr82 1.54 1.82 13.38; Zr88 2.12 5.81 13.47; Zr90 1.46 -1.59 13.47; O96 0.11 5.21 13.83; O101 -2.32 2.12 14.33; O104 -2.23 5.25 14.33; O105 0.13 2.80 14.75; W108 -1.18 3.63 13.80; Cl109 2.45 6.98 15.70; Cl110 1.77 -0.30 15.66"}, {"state": "ZrCl₄", "formula": "ZrCl₄", "bonded_neighbours_Å": {"Zr1": "Cl5 2.32, Cl2 2.32, Cl4 2.32, Cl3 2.32"}, "bader_charges_e": {"Zr1": 2.35, "Cl2": -0.59, "Cl3": -0.59, "Cl4": -0.59, "Cl5": -0.59}, "homo_lumo_gap_eV": {"r²SCAN+rVV10": 5.3, "HSE06-D3(BJ)": 6.2}, "positions_Å": "Zr1 7.98 7.99 7.93; Cl2 9.73 6.72 7.08; Cl3 6.27 6.58 8.64; Cl4 8.74 9.26 9.72; Cl5 7.17 9.41 6.27"}]}, "run_times": ["r²SCAN+rVV10 relaxation in our DFT code, with the learned potential PET-MAD choosing the steps, 5 runs (108 to 110 atoms): 32 to 126 s each on 16 vCPUs (AMD EPYC, Intel Xeon).", "r²SCAN+rVV10 single point in our DFT code, with a search for lower electronic states, 5 runs (108 to 110 atoms): 66 to 296 s each on 16 vCPUs (AMD EPYC, Intel Xeon).", "search for low forms with the learned potential PET-MAD and D3(BJ), 3 runs (110 to 111 atoms): 1,314 to 2,491 s each on 16 vCPUs (AMD EPYC, Intel Xeon).", "search for low forms with the learned potential PET-MAD and D3(BJ), 2 runs (108 to 111 atoms): 1,792 to 2,085 s each on 32 vCPUs (AMD EPYC, Intel Xeon).", "rev-vdW-DF2 single point in our DFT code, with a search for lower electronic states, 2 runs (108 to 110 atoms): 32 to 62 s each on 16 vCPUs (AMD EPYC).", "RPBE single point in our DFT code, with a search for lower electronic states, 2 runs (108 to 110 atoms): 24 to 126 s each on 16 vCPUs (AMD EPYC, Intel Xeon).", "HSE06-D3(BJ) single point in our DFT code, with a search for lower electronic states (108 atoms): 20 s on one H200.", "ωB97M-V single point in our DFT code, with a search for lower electronic states (108 atoms): 36 s on one H200.", "search for a molecule's low forms with the learned potential OrbMol-v2, 2 runs (5 to 7 atoms): 11 to 17 s each on 8 vCPUs (Intel Xeon).", "r²SCAN+rVV10 relaxation of a molecule in our DFT code, with the learned potential OrbMol-v2 choosing the steps, 2 runs (5 to 7 atoms): 17 to 18 s each on 16 vCPUs (AMD EPYC).", "r²SCAN+rVV10 single point of a molecule in our DFT code, with a search for lower electronic states, 2 runs (5 to 7 atoms): 36 to 52 s each on 8 vCPUs (AMD EPYC).", "rev-vdW-DF2 single point of a molecule in our DFT code, with a search for lower electronic states, 2 runs (5 to 7 atoms): 20 to 26 s each on 8 vCPUs (AMD EPYC).", "RPBE single point of a molecule in our DFT code, with a search for lower electronic states, 2 runs (5 to 7 atoms): 10 to 12 s each on 8 vCPUs (AMD EPYC).", "HSE06-D3(BJ) single point of a molecule in our DFT code, with a search for lower electronic states, 2 runs (5 to 7 atoms): 8 to 12 s each on one H200.", "ωB97M-V single point of a molecule in our DFT code, with a search for lower electronic states (7 atoms): 18 s on one H200.", "HSE06-D3(BJ) single point in our DFT code, with a search for lower electronic states (110 atoms): 540 s on 16 vCPUs (Intel Xeon).", "ωB97M-V single point in our DFT code, with a search for lower electronic states (110 atoms): 1,280 s on 16 vCPUs (AMD EPYC).", "ωB97M-V single point of a molecule in our DFT code, with a search for lower electronic states (5 atoms): 21 s on one H100."]}